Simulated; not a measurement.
{"material": "amorphous SiO₂/largely crystalline HfO₂ with an oxide layer of 75% Nb and 25% Te", "family": "dipole layers between amorphous silica and largely crystalline hafnia", "design": {"dopant": "Te", "codopant": "Nb", "share": 75}, "added_cations_1e14_per_cm2": {"Nb": 5.44, "Te": 1.81}, "method": "Learned potentials made this structure. NEP89 quenched the two films, and PET-MAD relaxed them, and then, with every mass set to 25 u, melted the middle of the stack at 5000 K, held it at 3200 K for 4.5 ps, cooled it to 1400 K in 9 ps and then to 100 K, and relaxed it. r²SCAN at 500 eV (PAW, Γ point, dipole correction) then relaxed it for up to 12 steps, towards 0.12 eV/Å. Atoms tagged 0 stayed where the potentials put them, and those tagged 2 moved as one body. The undoped stacks' and crystalline oxides' values were calculated beforehand in the DFT code, with the same PAW files. A threshold shift is the vacuum step of a blank, which is the same stack with a layer of HfO₂, less this stack's.", "check_against_measurements": "This method missed its check: for six elements, differences between mean shifts were 0.32 V off, where 0.25 was allowed and predicting no change gives 0.44. That supports a large change's direction, and not its size. The other quantities are unchecked. No measured shift was compared for Nb. No measured shift was compared for Te.", "limits": "There is no silicon channel, gate metal or fixed charge, and the layer was put at the interface by hand. The potentials have no explicit long-range electrostatics. PET-MAD's energies favour large dipoles more than r²SCAN's do, so it probably exaggerates differences between layers. The slab's free faces can set its gap. The melt's height is fixed by an assumed volume for each oxide, which the added thickness mostly repeats.", "note": "This is one small glass. Its step scatters from glass to glass by 0.6 to 1.2 V, depending on the layer, so only the mean of many is a prediction. A state's shares are as the DFT code divides it among the atoms, and another division would give other shares.", "zero_of_the_shifts": "The blank only adds HfO₂ to HfO₂, which should shift nothing, yet its vacuum step lies 0.26 ± 0.05 V from that of the stack with no layer, for an unknown cause. So the zero of these shifts is unsure by about that much, and those from the blank were mostly more negative than the measured ones.", "threshold_shift_of_all_cells_V": {"mean": -0.487, "standard_error": 0.064, "cells": 126, "mean_from_the_stack_with_no_layer": -0.21}, "r2SCAN": {"vacuum_step_hafnia_less_silica_eV": -0.042, "slab_gap_eV": 3.035, "highest_filled_state_shares": {"O": 0.95, "Si": 0.0, "Hf": 0.04, "Nb": 0.01, "Te": 0.0}, "lowest_empty_state_shares": {"O": 0.31, "Si": 0.03, "Hf": 0.0, "Nb": 0.65, "Te": 0.0}, "threshold_shift_V": -1.864, "largest_force_left_eV_per_angstrom": 0.098, "dopants": {"Nb": {"effective_coordination_number": 4.76, "oxygen_bond_angstrom": 1.921, "share_of_its_oxygens_on_Si": 0.29, "share_of_its_oxygens_on_Hf": 0.68}, "Te": {"effective_coordination_number": 3.0, "oxygen_bond_angstrom": 1.921, "share_of_its_oxygens_on_Si": 0.17, "share_of_its_oxygens_on_Hf": 0.67}}, "Si_O_Si_bridges": 42, "oxygens_on_one_Si": 11, "O_O_bonds": 0}, "structure_from_the_learned_potentials": {"cell_angstrom": [10.5, 10.5, 30.0], "elements": "O O O O O Si O Si O O O O Si O Si O Si O Si O O O O Si O Si Si Si O Si O O O Si O Si Si O Si Si O O Si O O Si O Si O O O O O O O Si Si O O O O Si O O O O O O Si O O Si O Hf O O O O Hf Hf O O Hf O O Hf O O Hf O Hf O O O O O Hf O Hf O O O O O O O Hf O O O Hf Hf Hf O O Hf O Hf Hf O O O Hf Hf Hf O O O O O O Hf Hf Hf O O Hf O O O O O O Hf O O O O Nb O O O Nb O Nb Te Te O O O O O O Nb Nb Nb O O O O O", "tags": "000101110101011001100000000101101110000000101101110011000101111110111101122221211211221121212222121122221221211221121212221111222112111211111212111111111111111111111111111", "positions_angstrom": [[1.98, 3.914, 8.041], [7.871, 2.614, 8.159], [5.545, 5.747, 6.663], [4.349, 5.346, 10.686], [4.013, 0.08, 6.083], [9.987, 9.169, 13.271], [2.606, 7.277, 11.284], [9.823, 9.489, 16.319], [9.98, 6.447, 5.281], [7.332, 1.722, 12.197], [4.756, 4.007, 8.431], [7.036, 9.748, 11.028], [0.583, 4.335, 8.771], [9.264, 7.723, 13.412], [0.622, 4.717, 11.801], [0.914, 9.46, 9.021], [7.845, 2.907, 6.544], [10.04, 5.477, 18.562], [2.026, 0.009, 9.622], [8.814, 4.104, 6.023], [8.344, 1.584, 5.709], [6.611, 7.559, 8.34], [1.002, 4.284, 5.627], [5.262, 9.753, 6.699], [1.362, 9.98, 6.507], [8.335, 0.04, 6.231], [10.143, 5.045, 6.122], [8.063, 0.456, 11.48], [5.351, 8.254, 6.076], [2.143, 2.252, 11.587], [9.093, 10.263, 12.488], [2.798, 0.661, 8.335], [9.752, 5.212, 12.471], [6.391, 8.513, 11.856], [0.807, 8.972, 12.328], [9.176, 7.733, 5.92], [5.084, 4.227, 6.861], [10.095, 8.07, 7.216], [2.203, 3.553, 6.453], [0.196, 9.522, 7.572], [6.27, 3.27, 6.293], [4.989, 9.603, 8.286], [2.356, 8.776, 11.931], [9.394, 0.018, 7.486], [8.764, 1.011, 10.12], [4.491, 3.839, 10.044], [2.123, 1.965, 6.148], [3.852, 6.818, 10.441], [5.858, 8.894, 13.268], [5.76, 3.175, 10.755], [6.756, 10.362, 6.57], [8.835, 9.25, 5.302], [3.945, 7.234, 8.867], [5.193, 8.018, 10.679], [10.26, 2.956, 8.943], [2.582, 0.539, 6.735], [6.294, 7.138, 6.793], [2.924, 9.65, 10.657], [7.734, 7.048, 6.112], [7.235, 7.125, 11.812], [8.322, 3.545, 10.583], [7.113, 3.253, 11.644], [6.704, 7.889, 18.732], [10.247, 9.779, 14.75], [1.461, 1.138, 10.612], [10.331, 5.324, 7.724], [3.191, 3.033, 10.582], [0.784, 5.087, 10.209], [8.814, 2.492, 9.456], [2.793, 1.806, 13.009], [3.7, 4.014, 6.045], [5.264, 8.205, 8.996], [3.074, 0.747, 18.414], [1.809, 7.376, 23.191], [5.306, 0.693, 24.719], [0.058, 1.006, 22.892], [5.305, 3.5, 24.657], [5.432, 7.443, 20.98], [8.809, 2.126, 23.186], [2.531, 10.009, 16.888], [5.432, 2.146, 21.177], [1.806, 0.693, 24.714], [0.542, 9.352, 20.675], [4.469, 6.624, 14.292], [5.31, 8.753, 24.665], [5.309, 7.377, 23.195], [5.153, 4.743, 20.345], [8.464, 1.959, 20.877], [3.559, 10.041, 24.29], [9.001, 0.124, 17.186], [0.06, 10.043, 24.288], [9.163, 4.341, 16.218], [3.558, 1.007, 22.899], [8.809, 5.94, 24.716], [5.304, 5.939, 24.718], [7.062, 8.785, 22.714], [6.866, 3.495, 20.393], [0.058, 6.259, 22.896], [7.177, 9.312, 17.238], [3.352, 6.438, 19.421], [1.807, 5.939, 24.712], [3.558, 6.26, 22.896], [1.805, 3.5, 24.651], [7.058, 6.261, 22.903], [4.162, 2.494, 16.24], [3.552, 3.529, 22.701], [0.056, 4.789, 24.281], [8.695, 8.328, 16.385], [0.058, 8.78, 22.71], [1.806, 7.746, 21.211], [3.623, 8.434, 20.614], [3.554, 4.79, 24.282], [5.307, 2.125, 23.19], [7.102, 4.925, 18.629], [10.043, 2.648, 18.465], [7.06, 10.043, 24.294], [7.568, 2.478, 18.522], [1.807, 2.125, 23.183], [5.576, 6.159, 18.916], [1.811, 8.751, 24.66], [8.807, 3.501, 24.655], [0.053, 3.531, 22.698], [1.53, 2.169, 18.492], [9.991, 5.837, 20.538], [7.123, 8.865, 20.541], [5.112, 9.878, 20.45], [7.056, 3.534, 22.704], [7.058, 1.01, 22.905], [8.81, 8.752, 24.668], [7.294, 10.347, 19.078], [4.961, 2.417, 18.851], [7.056, 4.79, 24.287], [5.631, 5.168, 15.323], [3.999, 1.055, 20.235], [8.72, 7.397, 21.073], [8.813, 0.694, 24.716], [3.024, 4.331, 20.41], [2.397, 3.923, 18.544], [9.037, 9.891, 20.627], [0.353, 0.538, 19.413], [6.208, 0.568, 16.699], [3.567, 8.783, 22.709], [3.978, 4.143, 14.364], [8.809, 7.379, 23.196], [4.992, 5.8, 17.049], [0.738, 9.154, 17.032], [6.537, 3.555, 16.055], [3.239, 8.953, 13.212], [4.417, 8.44, 14.701], [1.631, 1.418, 16.45], [1.345, 5.137, 20.851], [3.497, 0.166, 15.202], [8.193, 6.135, 13.119], [0.82, 3.133, 11.924], [5.876, 2.248, 17.246], [2.373, 5.159, 14.529], [1.836, 7.079, 18.222], [0.386, 7.742, 19.302], [8.573, 4.542, 20.687], [2.435, 10.16, 20.779], [1.535, 3.516, 14.919], [2.376, 2.357, 20.58], [1.861, 5.347, 12.704], [8.92, 0.993, 19.348], [2.897, 1.988, 15.017], [8.873, 4.163, 17.895], [5.758, 8.622, 15.994], [7.302, 6.127, 14.714], [3.044, 8.227, 15.986], [7.111, 4.432, 12.735], [2.862, 8.673, 18.568]]}, "structure_after_r2SCAN": {"cell_angstrom": [10.5, 10.5, 30.0], "elements": "O O O O O Si O Si O O O O Si O Si O Si O Si O O O O Si O Si Si Si O Si O O O Si O Si Si O Si Si O O Si O O Si O Si O O O O O O O Si Si O O O O Si O O O O O O Si O O Si O Hf O O O O Hf Hf O O Hf O O Hf O O Hf O Hf O O O O O Hf O Hf O O O O O O O Hf O O O Hf Hf Hf O O Hf O Hf Hf O O O Hf Hf Hf O O O O O O Hf Hf Hf O O Hf O O O O O O Hf O O O O Nb O O O Nb O Nb Te Te O O O O O O Nb Nb Nb O O O O O", "tags": "000101110101011001100000000101101110000000101101110011000101111110111101122221211211221121212222121122221221211221121212221111222112111211111212111111111111111111111111111", "positions_angstrom": [[1.98, 3.914, 8.041], [7.871, 2.614, 8.159], [5.545, 5.747, 6.663], [4.305, 5.311, 10.656], [4.013, 0.08, 6.083], [10.131, 9.23, 13.052], [2.483, 7.253, 11.006], [10.096, 9.384, 16.017], [9.98, 6.447, 5.281], [7.322, 1.693, 12.159], [4.756, 4.007, 8.431], [7.013, 9.736, 10.906], [0.583, 4.335, 8.771], [9.486, 7.745, 13.174], [0.802, 4.661, 11.811], [0.914, 9.46, 9.021], [7.845, 2.907, 6.544], [10.647, 5.044, 18.176], [2.044, -0.016, 9.598], [8.814, 4.104, 6.023], [8.344, 1.584, 5.709], [6.611, 7.559, 8.34], [1.002, 4.284, 5.627], [5.262, 9.753, 6.699], [1.362, 9.98, 6.507], [8.335, 0.04, 6.231], [10.143, 5.045, 6.122], [8.029, 0.437, 11.401], [5.351, 8.254, 6.076], [2.214, 2.144, 11.519], [9.098, 10.233, 12.351], [2.798, 0.661, 8.335], [9.913, 5.138, 12.462], [6.469, 8.459, 11.753], [0.932, 9.107, 12.106], [9.176, 7.733, 5.92], [5.084, 4.227, 6.861], [10.095, 8.07, 7.216], [2.203, 3.553, 6.453], [0.196, 9.522, 7.572], [6.27, 3.27, 6.293], [4.989, 9.603, 8.286], [2.444, 8.719, 11.767], [9.394, 0.018, 7.486], [8.739, 1.02, 10.066], [4.508, 3.81, 10.034], [2.123, 1.965, 6.148], [3.822, 6.767, 10.341], [6.065, 8.866, 13.204], [5.795, 3.204, 10.751], [6.756, 10.362, 6.57], [8.835, 9.25, 5.302], [3.984, 7.198, 8.781], [5.191, 7.953, 10.655], [10.26, 2.956, 8.943], [2.582, 0.539, 6.735], [6.294, 7.138, 6.793], [3.042, 9.658, 10.555], [7.734, 7.048, 6.112], [7.364, 7.111, 11.657], [8.338, 3.555, 10.598], [7.131, 3.245, 11.661], [7.171, 7.538, 18.343], [10.492, 9.838, 14.492], [1.431, 1.101, 10.555], [10.331, 5.324, 7.724], [3.238, 2.943, 10.512], [0.855, 5.037, 10.209], [8.812, 2.51, 9.456], [2.931, 1.526, 12.818], [3.7, 4.014, 6.045], [5.264, 8.201, 8.987], [3.438, 0.378, 18.081], [2.285, 6.99, 22.767], [5.782, 0.307, 24.295], [0.534, 0.62, 22.468], [5.782, 3.114, 24.233], [5.893, 7.06, 20.571], [9.286, 1.74, 22.762], [2.784, 9.632, 16.634], [5.895, 1.779, 20.74], [2.282, 0.307, 24.29], [0.976, 8.945, 20.26], [4.857, 6.452, 13.991], [5.786, 8.367, 24.241], [5.786, 6.991, 22.771], [5.655, 4.376, 19.921], [8.913, 1.612, 20.501], [4.036, 9.656, 23.866], [9.332, -0.022, 16.943], [0.536, 9.658, 23.864], [9.549, 3.969, 15.867], [4.034, 0.621, 22.475], [9.285, 5.555, 24.292], [5.78, 5.553, 24.294], [7.539, 8.399, 22.29], [7.368, 3.161, 20.042], [0.534, 5.873, 22.473], [7.429, 9.065, 16.918], [3.839, 6.052, 19.052], [2.283, 5.554, 24.288], [4.034, 5.874, 22.472], [2.281, 3.114, 24.227], [7.534, 5.875, 22.479], [4.53, 2.173, 15.815], [4.028, 3.144, 22.277], [0.532, 4.403, 23.857], [8.937, 8.255, 15.939], [0.534, 8.394, 22.286], [2.247, 7.337, 20.786], [4.065, 8.036, 20.216], [4.031, 4.404, 23.859], [5.783, 1.74, 22.766], [7.594, 4.631, 18.207], [10.457, 2.282, 18.158], [7.536, 9.657, 23.871], [7.961, 2.173, 18.168], [2.283, 1.739, 22.759], [6.05, 5.809, 18.49], [2.288, 8.365, 24.236], [9.283, 3.116, 24.231], [0.53, 3.145, 22.274], [1.931, 1.835, 18.239], [10.537, 5.479, 20.156], [7.568, 8.496, 20.143], [5.527, 9.486, 20.03], [7.533, 3.148, 22.28], [7.535, 0.625, 22.481], [9.286, 8.366, 24.244], [7.641, 10.038, 18.746], [5.3, 2.012, 18.416], [7.533, 4.405, 23.864], [6.056, 4.893, 14.867], [4.432, 0.66, 19.862], [9.233, 7.018, 20.66], [9.289, 0.308, 24.292], [3.554, 3.934, 20.06], [2.868, 3.555, 18.207], [9.463, 9.501, 20.189], [0.775, 0.159, 19.058], [6.667, 0.343, 16.236], [4.043, 8.398, 22.285], [4.366, 3.979, 13.941], [9.286, 6.993, 22.772], [5.396, 5.456, 16.648], [0.961, 8.915, 16.702], [6.897, 3.291, 15.659], [3.404, 8.63, 12.987], [4.614, 8.221, 14.518], [1.915, 1.087, 16.198], [1.885, 4.764, 20.48], [3.769, -0.218, 14.963], [8.422, 6.191, 12.971], [0.966, 3.077, 11.956], [6.29, 1.981, 16.863], [2.82, 4.945, 14.39], [2.319, 6.588, 17.866], [0.846, 7.307, 18.877], [9.09, 4.196, 20.234], [2.858, 9.756, 20.397], [1.988, 3.315, 14.786], [2.809, 1.976, 20.252], [2.058, 5.296, 12.657], [9.343, 0.63, 18.963], [3.141, 1.635, 14.809], [9.339, 3.834, 17.56], [5.804, 8.408, 15.96], [7.677, 6.133, 14.604], [3.172, 7.811, 15.676], [7.146, 4.407, 12.78], [3.227, 8.26, 18.201]]}, "run_times": ["melt and quench of 2 cells with the learned potential PET-MAD, 64 runs (171 atoms): 3,088 to 7,959 s each on 4 vCPUs (AMD EPYC, Intel Xeon).", "r²SCAN relaxation, 128 runs (171 atoms): 127 to 1,144 s each on 16 vCPUs (AMD EPYC, Intel Xeon).", "HSE06 single point, 4 runs (171 atoms): 452 to 833 s each on 16 vCPUs (AMD EPYC, Intel Xeon)."]}